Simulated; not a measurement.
{"film": "amorphous In–Ga–Zn oxide (In:Ga:Zn = 1:1:4)", "defect": "one added H", "method": "Plane-wave PAW DFT in VASP 6.6.1, with the potentials In_d, Ga_d_GW, Zn, O and H, at 450 eV, in a periodic amorphous cell of about 72 metal atoms, made self-consistent at the one k-point (¼, ¼, ¼). Each run begins with a rough one in PBEsol, which in a charged cell gives a BRMIX warning, as it starts from neutral atoms. Every run is a single point at a structure that r²SCAN relaxed in our DFT code, in a cell that a learned potential had quenched. A defect's structure is a minimum from a search about one site. It needn't be the lowest there, nor its charge the stable one. The cell has one defect for about 100 O, and a uniform background cancels any charge. Its O are matched to the perfect film's by the least movement, which also names any vacant site, and a distance from the defect is from the nearest of that site and its H. r²SCAN and LAK are meta-GGAs, and HSE06 is a screened hybrid. A quadrupole coupling, as NMR sees it, is C_Q = eQV_zz/h, where V_zz is the largest principal value in size of the electric field gradient at the nucleus, with the atoms at rest and no spin. η is that tensor's asymmetry, from 0 to 1, and near 1 the sign of C_Q means little. Q is 2.85783 for ²H, −25.58 for ¹⁷O, 772 for ¹¹⁵In, 107 for ⁷¹Ga and 122 for ⁶⁷Zn, in mb (Pyykkö, Mol. Phys. 116, 1328, 2018), the last good to 8%. The cores are frozen, so their polarisation is left out. The atoms described are any H, any hydroxyl's O, the nearest metal to any H on metal and, where electrons are trapped, the nearby metal or pair of metals whose spheres gain most s electrons in r²SCAN. Beside an H, those must also match the metals that hold the electrons in our DFT code. If that leaves no O or no metal, the most changed one is added, which is that within 4 Å whose 1s level the defect moves most, up or down. In, Ga and Zn count as bonded to O within 2.65, 2.35 and 2.5 Å, and to H within 2.45, 2.2 and 2.25, and H to O within 1.3.", "film's_making": "The film is modelled by 6 cubic, periodic and stoichiometric cells of 156 atoms, with no surface and no hydrogen of their own. A learned potential cooled each from a melt, at 10 K/ps from 1,900 to 700 K, at no pressure. 2 more of this film's cells were dropped for beginning to crystallise. r²SCAN relaxed the cells to zero pressure, though a cube keeps a shear stress of about 1 GPa, and aged them: it put a vacancy (neutral, and +2) or a proton at each O, or a hydride beside each metal atom, relaxed, undid that and relaxed again, and kept any form that was over 0.04 eV lower with no O–O or metal–metal bond. A wider search can still find lower ones. A sputtered or ALD film isn't made so, and its structure may differ.", "known_errors": "Against PySCF's r²SCAN with all electrons in 11 small molecules, the gradients at In, Ga and Zn were on average 10 to 12% too small with the usual potentials, and 2 to 4% with semicore ones, which free the next s and p shells. With either they were about 4% too small at O, and 3% too large at H. In four cells of amorphous InGaZnO₄, semicore potentials raised In's by 10%, Ga's by 9% and Zn's by 4%. No value here is corrected for that. In five defects' cells with the usual potentials, a cutoff of 600 eV or four k-points moved an element's in r²SCAN by under 1% on average. No larger cell was tried, and no second code has repeated a film.", "lab_check": "Against seven measured couplings of Zn, Ga and O in crystalline oxides and hydroxides, r²SCAN's median miss was 20%, which misses our bar of 15%, LAK's 20% and HSE06's 18%. r²SCAN's were 20 to 26% too small at three Ga, 43% at the one Zn, and up to 17% too large at three O. With semicore potentials, which we tried afterwards, its median miss was 18%. We found none at In or H, or in a film.", "series": "Quadrupole couplings: added H atoms in amorphous In–Ga–Zn oxide (In:Ga:Zn = 1:1:4)", "cell": {"name": "cell 6, site 118", "atoms_with_no_defect": "In12 Ga12 Zn48 O84", "side_Å": 12.51, "film's_density_g/cm³": 5.7}, "charge": "+1", "hydrogen_is": "a hydroxyl", "atoms_within_4_Å_of_the_defect_or_described_below,_by_their_numbers_in_this_cell,_xyz_in_Å": "H 156: 0.00 0.00 0.00; O 144: 0.75 -0.40 -0.51; O 118: -1.01 0.98 0.95; Zn 55: 0.22 0.20 -2.41; In 2: 0.88 -2.00 1.17; Zn 51: 2.47 0.55 0.00; In 10: 0.06 2.55 -0.06; O 84: -1.14 -2.42 0.43; Zn 53: -2.58 0.89 -0.01; O 86: -0.65 1.88 -1.92; O 110: 1.65 2.07 1.26; O 88: 2.34 -0.61 1.68; O 154: -0.55 -1.55 -2.79; Zn 62: 1.44 0.90 2.78; O 129: -3.14 -0.47 -1.23; Zn 46: -1.67 0.91 2.83; O 116: 2.77 1.93 -1.28; Ga 14: -1.94 -2.25 2.09; O 115: -0.32 -2.06 2.98; Ga 18: -2.28 -1.67 -2.37; O 104: 1.28 -3.47 -0.40; Zn 58: 0.76 -2.84 -2.28; O 145: -2.80 -0.73 2.59", "about_this_form": ["A wider search in r²SCAN has since found a lower form at this site and charge.", "The film doesn't go back once this defect is undone, so its changes include a lasting rearrangement."], "nuclei": [{"nucleus": "²H of atom 156", "is": "a hydroxyl's H", "neighbours_(and_how_many_O_each_metal_has)": "nearest O at 0.997 and 1.70 Å; its O has Zn at 2.03 Å (5 O), Zn at 2.06 Å (4 O), In at 2.33 Å (6 O)", "C_Q_MHz": {"r²SCAN": 0.199, "LAK": 0.196, "HSE06": 0.199}, "η": {"r²SCAN": 0.09, "LAK": 0.1, "HSE06": 0.09}}, {"nucleus": "¹⁷O of atom 144", "is": "a hydroxyl's O", "neighbours_(and_how_many_O_each_metal_has)": "Zn at 2.03 Å (5 O), Zn at 2.06 Å (4 O), In at 2.33 Å (6 O); H at 0.997 Å", "from_the_defect_Å": 1.0, "in_the_perfect_film": "Zn at 1.97 Å (4 O), Zn at 1.98 Å (5 O), In at 2.10 Å (6 O), In at 2.27 Å (5 O)", "moved_from_there_Å": 0.53, "in_the_perfect_film_in_r²SCAN": {"C_Q_MHz": -2.27, "η": 0.34}, "C_Q_MHz": {"r²SCAN": -4.82, "LAK": -5.19, "HSE06": -4.8}, "η": {"r²SCAN": 0.64, "LAK": 0.56, "HSE06": 0.67}}, {"nucleus": "⁶⁷Zn of atom 53", "is": "the most changed metal within 4 Å", "neighbours": "O at 1.84, 1.91 and 1.92 Å; nearest metal Zn at 2.98 Å", "from_the_defect_Å": 2.73, "in_the_perfect_film": "O at 1.97, 1.98, 2.07, 2.15 and 2.48 Å; nearest metal Zn at 2.89 Å", "moved_from_there_Å": 0.86, "in_the_perfect_film_in_r²SCAN": {"C_Q_MHz": -18.1, "η": 0.18}, "C_Q_MHz": {"r²SCAN": 49.8, "LAK": 50.6, "HSE06": 50.6}, "η": {"r²SCAN": 0.63, "LAK": 0.61, "HSE06": 0.69}}], "other_atoms_within_4_Å": {"columns": "the atom (and its neighbours), its distance from the defect in Å, C_Q in MHz in the perfect film in r²SCAN, the same here in r²SCAN, LAK and HSE06, and η here in r²SCAN", "rows": ["O 118 (InZn2, was In2Zn2) 1.70 1.80 2.97 2.75 3.11 0.25", "Zn 55 (4 O) 2.43 13.6 22.3 22.8 22.8 0.23", "In 2 (6 O) 2.48 358 251 248 266 0.84", "Zn 51 (5 O) 2.53 22.1 -23.8 -24.4 -24.7 0.67", "In 10 (5 O) 2.55 -174 204 201 215 0.89", "O 84 (InGaZn) 2.71 2.83 -2.95 -2.77 -3.01 0.95", "O 86 (InZn2, was In2Zn2) 2.76 2.17 2.55 2.40 2.68 0.21", "O 110 (In2Zn2) 2.93 -2.63 -2.82 -2.74 -2.93 0.84", "O 88 (InZn4, was InZn3) 2.95 3.16 2.36 2.33 2.41 0.29", "O 154 (GaZn2) 3.24 4.80 4.74 4.48 4.86 0.67", "Zn 62 (4 O) 3.25 34.7 36.6 37.3 36.7 0.39", "O 129 (In2GaZn) 3.40 -2.24 1.41 -1.38 -1.39 0.98", "Zn 46 (4 O) 3.41 14.9 -8.8 -8.9 -9.1 0.81", "O 116 (GaZn2) 3.61 4.84 4.03 3.77 4.18 0.44", "Ga 14 (4 O) 3.63 15.1 -16.2 -16.1 -16.9 0.86", "O 115 (InGaZn) 3.64 3.75 2.46 2.26 2.59 0.06", "Ga 18 (4 O) 3.69 -28.9 -27.3 -27.3 -28.7 0.39", "O 104 (InGaZn2) 3.72 -3.30 3.61 3.42 3.77 0.36", "Zn 58 (4 O, was 5 O) 3.72 21.1 22.5 22.9 22.8 0.83", "O 145 (GaZn2, was GaZn3) 3.89 3.35 4.14 3.82 4.30 0.56"]}, "run_times": ["r²SCAN ground state, with core levels and field gradients, in VASP, 2 runs (156 to 157 atoms): 728 to 788 s each on 16 vCPUs (Intel Xeon).", "LAK ground state, with core levels and field gradients, in VASP (157 atoms): 784 s on 16 vCPUs (AMD EPYC).", "HSE06 ground state, with core levels and field gradients, in VASP (157 atoms): 2,348 s on 16 vCPUs (AMD EPYC)."]}